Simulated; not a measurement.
{"formula": "PdAsS", "space_group": "P2_13", "property": "core-level shift in X-ray photoemission", "of": {"line": "Pd 3d", "reference": "palladium, in space group 225"}, "method": {"name": "r²SCAN without spin–orbit coupling, with a core electron lifted to the Fermi level on one atom in a supercell of 24 atoms, and the valence electrons relaxed (ΔSCF). Our own script subtracts the reference crystal's result", "program": "VASP 6.6.1", "known_error": "In our tests on 43 lines of metals it missed the measured shifts by 0.3 eV on average, and Pd's and Pt's in intermetallics were about 0.6 too high."}, "notes": ["A positive shift is a higher binding energy than the reference's. The initial-state part is from the level's depth in the ground state, and the screening part is positive where the hole is screened less well than in the reference. Satellites, vibrations and surfaces are left out.", "The level's depth is from the crystal's own cell, and the screening part from two runs of the supercell with the same settings, with the hole and without. There the hole's atom is a species of its own, and the others may have softer PAW files.", "The reference was calculated at its measured structure."], "values": {"binding_energy_from_the_fermi_level_eV": 336.6, "binding_energy_shift_eV": 1.52, "initial_state_part_eV": 1.28, "screening_part_eV": 0.23, "counted_from": "the Fermi level", "reference_counted_from": "the Fermi level"}, "structure": {"cell": {"a": 5.992}, "sites": [["Pd", "4a", 0.249, 0.249, 0.249], ["As", "4a", 0.6382, 0.6382, 0.6382], ["S", "4a", 0.8563, 0.8563, 0.8563]], "relaxed_in": "r²SCAN", "starting_structure": "a measured one from the Crystallography Open Database"}, "ground_state": {"method": "r²SCAN", "program": "our DFT code", "energy_above_hull_meV_per_atom": 0, "magnetic_order": "none"}, "run_times": {"this_property": ["VASP, r²SCAN ground state with its core levels, 2 runs: 15 s (1 atom, 24×24×24 k-mesh) and 88 s (12 atoms, 432 k-points) on 16 vCPUs.", "VASP, r²SCAN ΔSCF core-level binding energy from a ground state and a core-hole run, 2 runs (4×4×4 k-mesh): 3.1 min (24 atoms) and 4.9 min (27 atoms) on 16 vCPUs (AMD EPYC).", "Together these used 2.6 vCPU-hours.", "Its runs, timed or not, include those on its reference."]}}